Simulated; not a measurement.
{"material": "anatase TiO₂ with 1 Dy for Ti and 1 interstitial H in 8 formula units, in the lowest arrangement found, stress-free", "wanted": "its permittivity, soft modes and gap, as a capacitor's dielectric", "series": ["anatase TiO₂ with 1 M for Ti and 1 interstitial H in 8 formula units, in the lowest arrangement found, stress-free: M changes", "anatase TiO₂ with n times 1 Dy for Ti and 1 interstitial H, in the lowest arrangement found, stress-free: the share changes", "anatase TiO₂ with 1 Dy for Ti in 8 formula units, made neutral, in the lowest arrangement found, stress-free: what makes it neutral changes"], "method": "Plane-wave PAW DFT in VASP 6.6.1 (a patched build, r10), at 0 K and without spin, in a neutral periodic cell, Ti₇DyHO₁₆. It has a cutoff of 600 eV, mostly the GW potentials, a correction for Pulay stress, and 8 k-points, moved a quarter of a step off Γ. The 4f shell of Dy is held in the core. The learned potential PET-MAD relaxed all 6 distinct arrangements of the added and missing atoms. It then searched for distortions from 190 shaken starts, and PBEsol relaxed its lowest 2 minima and went on from the lowest. The arrangements had two searches, of which the second and longer favoured symmetric ones, and replaced the first only if PBEsol put it 3 meV per formula unit lower. Each functional relaxed the atoms and the lattice itself, and went on downhill wherever a vibration at Γ was unstable, alone or with a strain, whose stiffness was taken from the learned potential. So only distortions with this cell's period were tried. Force constants are by central differences: along all 72 directions in PBEsol, and along the soft and polar ones (15 in r²SCAN+rVV10 and 25 in the LDA) in the others, with PBEsol's between the rest. Optical permittivities and Born charges are by perturbation theory, which VASP doesn't have for meta-GGAs. So each permittivity that is labelled r²SCAN+rVV10 has that functional's structure and forces, but PBEsol's optical part and Born charges on that structure. For fields of 1 MV/cm, the atoms are relaxed at fixed strain under the field's forces on their zero-field Born charges, with the symmetry that the field leaves. Gaps are on a finer mesh through Γ. A hybrid's is for the r²SCAN+rVV10 structure, as PBEsol's gap there plus the hybrid's change from it on a coarse mesh. The dielectric-dependent hybrid is PBE0 with its share of exact exchange set to 1 over PBEsol's mean optical permittivity there.", "definitions": "Permittivities are relative and at fixed strain, for one domain with classical ions at 0 K, and have no part from moving walls, hopping defects or carriers. a, b and c are the conventional axes of the ideal anatase structure, as this cell deforms them. Where it shears them, values along a, b and c are along the three perpendicular directions that lie nearest to them. A mean is a third of the trace. A numerical range is for every force constant being 0.1 eV/Å² stiffer or softer, and a permittivity is given as over a value where a direction that carries a dipole is too flat to resolve. The permittivity between two fields is the change in electric displacement over the change in field, each applied to the relaxed cell. An axis's soft mode is the lowest transverse vibration that gives at least a tenth of the ions' permittivity along it, or else the one that gives most. Where several give about a tenth, a slight change in the forces can change which that is. A negative frequency is an imaginary one. A polar distortion is one that allows a polarisation which the ions on their ideal sites wouldn't, and may be only a dopant's off-centring. Shifts are from the nearest ideal sites, less the anions' mean shift. Their polarisation has no part from the electrons, and includes that of the atoms that move around a dopant or vacancy, which isn't ferroelectricity. Space groups hold within 0.012 Å, and coordinations are Hoppe's effective ones. A cell's framework is the bonds of the cations on Ti's sites, up to 1.3 times each one's mean length. The cell counts as its phase while it keeps most of the ideal framework's bonds, gains few others, and keeps roughly its shape, so it may be tilted, distorted, or rebuilt around a dopant.", "known_errors": ["Against measurements, where the first method is judged by marks that were set beforehand. In these checks alone, a cell with any polar distortion counts as having a 1/ε of 0, since none of the measured crystals is ferroelectric.", "1/ε of rutile, anatase, SnO₂ and GeO₂ at room temperature, in r²SCAN+rVV10, PBEsol and the LDA: 7 values are off by a mean 27%, 31% and 21%, or with signs −23%, −31% and −19% (mark 20%). That misses.", "1/ε of rutile, titanates and BaZrO₃ under 50 K, in r²SCAN+rVV10, PBEsol and the LDA: 6 values are off by a mean 32%, 49% and 31%, or with signs −27%, −49% and −2.7% (mark 20%). That misses.", "1/ε between undoped oxides or their axes, in r²SCAN+rVV10, PBEsol and the LDA: 20 changes are off by 23%, 24% and 26% of their mean size (mark 50%); the sign is right in 20, 20 and 20 of 20 (mark 80%). That passes. Scored again afterwards, with each polar cell's own permittivity: 20 changes are off by 24%, 26% and 26% of their mean size; the sign is right in 20, 19 and 20 of 20.", "1/ε with doping or alloying, in rutile, perovskites and MgO, where Al in rutile has only a sign, in r²SCAN+rVV10, PBEsol and the LDA: 7 changes are off by 132%, 122% and 136% of their mean size (mark 50%); the sign is right in 8, 5 and 7 of 10 (mark 80%). That misses. Scored again afterwards, with each polar cell's own permittivity: 7 changes are off by 62%, 72% and 63% of their mean size; the sign is right in 8, 6 and 7 of 10.", "SrTiO₃'s permittivity between ±1 MV/cm at room temperature, from a fit that is probably extrapolated, and which of two directions in rutile a field lowers more, in r²SCAN+rVV10, PBEsol and the LDA: 1 value is off by 39%, 54% and 17%, or with signs 39%, 54% and 17% (mark 30%); the sign is right in 1, 1 and 1 of 1 (mark 100%). That misses.", "Undoped oxides' soft modes at room temperature, in r²SCAN+rVV10, PBEsol and the LDA: 11 values are off by a mean 17%, 27% and 15%, or with signs −14%, −27% and −9% (mark 15%). That misses.", "Undoped oxides' lattice constants at room temperature, in r²SCAN+rVV10, PBEsol and the LDA: 12 values are off by a mean 0.2%, 0.3% and 1.2%, or with signs −0.2%, −0.3% and −1.2% (mark 0.5%). That passes.", "Undoped oxides' optical permittivity, which for the first method is PBEsol's on its structure, in r²SCAN+rVV10, PBEsol and the LDA: 7 values are off by a mean 15%, 16% and 15%, or with signs 15%, 16% and 15% (mark 10%). That misses.", "Undoped oxides' gaps, mostly optical ones, in HSE06, the dielectric-dependent hybrid, r²SCAN+rVV10, PBEsol and the LDA: 18 values are off by a mean 8%, 6%, 29%, 42% and 40%, or with signs −2.6%, 3.0%, −29%, −42% and −40% (mark 10%); 11 changes are off by 38%, 20%, 38%, 48% and 43% of their mean size (mark 50%); the sign is right in 10, 11, 10, 9 and 10 of 11 (mark 80%). That passes.", "A ferroelectric cell's permittivity is that of one frozen domain. So a dopant or strain that makes it more polar can lower it here, and yet raise it at room temperature, by bringing the Curie point nearer. No such permittivity has a check against measurements.", "A finer k-mesh moved a soft mode's force constant by up to 0.1 eV/Å² in rutile, anatase and SrTiO₃, which is about 3% of a permittivity of 100, and 30% of one of 1,000. Equivalent axes can differ by as much. Four cases were repeated whole on finer meshes, which moved their gaps by under 1%.", "In the first 63 repeats in Quantum ESPRESSO, with other potentials, PBEsol's 1/ε differed by a median 3%. Soft crystals differed more: KTaO₃'s permittivity was about 330 here and 2,500 there, and BaO's 109 and 75.", "A doped cell is one arrangement, and not an average over them. So the arrangement, and the cell's shape, can decide the sign of a change, and of a trend with the share.", "The learned potential slightly favours polar forms. Of the first 135 cells that were searched again from another seed, two ended lower, by 1 and 4 meV per formula unit. "], "doubts": ["Some of these results are doubtful; see the notes after them."], "static_permittivity_along_a_b_c": {"r²SCAN+rVV10": [40.1, 85.8, 24.2], "PBEsol": [43.4, 97.5, 25.4], "LDA": [33.5, 42.5, 23.4]}, "mean_static_permittivity": {"r²SCAN+rVV10": 50.0, "PBEsol": 55.5, "LDA": 33.1}, "optical_permittivity_along_a_b_c": {"PBEsol on the r²SCAN+rVV10 structure": [5.92, 6.23, 5.64], "PBEsol": [5.92, 6.23, 5.64], "LDA": [5.95, 6.32, 5.68]}, "along b (the most polarisable axis in PBEsol)": {"static_permittivity's_numerical_range": {"r²SCAN+rVV10": [79.6, 94.2], "PBEsol": [89.3, 109], "LDA": [41.8, 43.3]}, "permittivity_between_fields_of_±1_MV_per_cm": {"r²SCAN+rVV10": 67.0, "PBEsol": 70.9, "LDA": 42.2}, "polarisation_gained_in_each_field_uC_per_cm2": {"r²SCAN+rVV10": [6.19, 5.5], "PBEsol": [6.69, 5.7], "LDA": [3.68, 3.61]}, "energy_stored_in_each_field_J_per_cm3": {"r²SCAN+rVV10": [2.74, 2.43], "PBEsol": [2.85, 2.5], "LDA": [1.83, 1.78]}}, "soft_mode_along_a_b_c_per_cm": {"r²SCAN+rVV10": [261, 55, 351], "PBEsol": [254, 54, 340], "LDA": [269, 125, 353]}, "its_share_of_the_ions'_permittivity": {"r²SCAN+rVV10": [0.12, 0.23, 0.42], "PBEsol": [0.2, 0.28, 0.41], "LDA": [0.34, 0.18, 0.18]}, "the_cell's_lowest_and_highest_optical_vibration_per_cm": {"PBEsol": [54, 3382]}, "gap_eV": {"r²SCAN+rVV10": 2.65, "PBEsol": 2.24, "LDA": 2.31, "HSE06": 3.82, "dielectric-dependent hybrid": 3.8}, "dielectric-dependent_hybrid's_share_of_exact_exchange": 0.169, "space_group": {"r²SCAN+rVV10": "P1, with a polar distortion", "PBEsol": "P1, with a polar distortion", "LDA": "P1, with a polar distortion"}, "a_b_c_A": {"r²SCAN+rVV10": [3.768, 3.801, 10.09], "PBEsol": [3.764, 3.795, 10.095], "LDA": [3.724, 3.741, 10.055]}, "angles_deg": {"r²SCAN+rVV10": [90.3, 90.8, 90.0], "PBEsol": [90.4, 90.8, 90.1], "LDA": [90.3, 91.2, 90.1]}, "volume_per_formula_unit_A3": {"r²SCAN+rVV10": 36.12, "PBEsol": 36.04, "LDA": 35.02}, "mean_polar_shift_of_Ti_along_a_b_c_A": {"r²SCAN+rVV10": [-0.013, -0.041, 0.04], "PBEsol": [-0.014, -0.041, 0.039], "LDA": [-0.02, -0.034, 0.045]}, "polarisation_of_the_ions'_shifts_by_formal_charges_uC_per_cm2": {"r²SCAN+rVV10": 5.7, "PBEsol": 5.6, "LDA": 5.8}, "what_explains_them_in_r²SCAN+rVV10": {"by_element": {"Ti": {"mean_bond_A": 1.94, "shortest_bond_A": 1.842, "coordination": 5.7, "largest_shift_A": 0.27, "mean_PBEsol_born_charge_along_a_b_c_e": [6.01, 6.26, 5.44]}, "Dy": {"mean_bond_A": 2.216, "shortest_bond_A": 2.127, "coordination": 5.8, "largest_shift_A": 0.07, "mean_PBEsol_born_charge_along_a_b_c_e": [3.73, 4.22, 4.25]}, "O": {"largest_shift_A": 0.8, "mean_PBEsol_born_charge_along_a_b_c_e": [-2.88, -3.05, -2.67]}, "H": {"mean_bond_A": 0.973, "shortest_bond_A": 0.973, "coordination": 1.0, "largest_shift_A": 0.71, "mean_PBEsol_born_charge_along_a_b_c_e": [0.34, 0.8, 0.38]}}, "framework's_bonds": {"ideal": 48, "lost": 1, "new": 0}, "valence_edge": {"over_the_mean_potential_at_the_oxygen_cores_eV": 122.35, "elements'_shares": {"O": 0.96}}, "conduction_edge": {"over_the_mean_potential_at_the_oxygen_cores_eV": 124.99, "elements'_shares": {"Ti": 0.97}}}, "changes": {"from": "anatase TiO₂, stress-free", "1000 over the mean static permittivity": {"r²SCAN+rVV10": -1.0, "PBEsol": -1.3, "LDA": 7.8, "methods_agree_on_the_sign": "no"}, "the permittivity between fields of ±1 MV/cm along the most polarisable axis": {"r²SCAN+rVV10": 9.7, "PBEsol": 8.3, "LDA": -10.9, "methods_agree_on_the_sign": "no"}, "the gap, in eV": {"r²SCAN+rVV10": 0.1, "PBEsol": 0.1, "LDA": 0.2, "HSE06": 0.13, "dielectric-dependent hybrid": 0.3, "methods_agree_on_the_sign": "yes"}}, "r²SCAN+rVV10_structure": {"cell_A": [[3.766, 3.8, -0.036], [3.769, -3.802, -0.02], [0.062, 0.025, -10.09]], "fractional_positions": {"Ti": "0.9962 0.5028 0.4990; 0.4942 0.9943 0.4987; 0.2372 0.2599 0.2650; 0.2352 0.7522 0.7364; 0.7398 0.2473 0.7339; 0.7440 0.7666 0.2609; 0.4986 0.5098 0.9724", "Dy": "0.9990 0.0133 0.9988", "O": "0.0409 0.5345 0.2971; 0.9833 0.5018 0.6913; 0.9794 0.9904 0.7685; 0.4688 0.9616 0.2974; 0.2847 0.3002 0.0672; 0.2293 0.2334 0.4569; 0.4906 0.9953 0.6915; 0.9685 0.0380 0.2231; 0.2596 0.7329 0.5387; 0.2807 0.7682 0.9267; 0.4692 0.4796 0.7770; 0.7326 0.2599 0.5331; 0.7122 0.7287 0.0689; 0.7622 0.7657 0.4569; 0.7572 0.2938 0.9252; 0.5695 0.4336 0.2664", "H": "0.6970 0.3063 0.2568"}}, "notes_on_the_results": {"doubts": ["The functionals differ more than twofold on the static permittivity along b (the most polarisable axis in PBEsol).", "In r²SCAN+rVV10, PBEsol and the LDA the cell is polar, so its permittivity may be a frozen ferroelectric's, and far from that at room temperature."]}, "run_times": ["a search with the learned potential PET-MAD (25 atoms): 190 s on 16 vCPUs (AMD EPYC).", "a search with the learned potential PET-MAD (25 atoms): 172 s on 32 vCPUs (Intel Xeon).", "PBEsol relaxation in VASP, 3 runs (25 atoms): 430 to 544 s each on 16 vCPUs (AMD EPYC, Intel Xeon).", "PBEsol forces on displaced atoms in VASP, 6 runs (25 atoms): 897 to 1,149 s each on 16 vCPUs (AMD EPYC, Intel Xeon).", "r²SCAN+rVV10 relaxation in VASP (25 atoms): 953 s on 16 vCPUs (AMD EPYC).", "PBEsol permittivity and Born charges by perturbation theory in VASP, 2 runs (25 atoms): 523 to 737 s each on 16 vCPUs (Intel Xeon).", "r²SCAN+rVV10 forces on displaced atoms in VASP, 4 runs (25 atoms): 920 to 1,041 s each on 16 vCPUs (AMD EPYC).", "r²SCAN+rVV10 relaxation under constant forces in VASP, 2 runs (25 atoms): 1,047 to 1,102 s each on 16 vCPUs (AMD EPYC).", "r²SCAN+rVV10 levels on a fine mesh in VASP (25 atoms): 643 s on 16 vCPUs (AMD EPYC).", "PBEsol relaxation under constant forces in VASP, 2 runs (25 atoms): 264 to 268 s each on 16 vCPUs (AMD EPYC).", "PBEsol levels on a fine mesh in VASP, 2 runs (25 atoms): 381 to 416 s each on 16 vCPUs (AMD EPYC).", "LDA relaxation in VASP (25 atoms): 449 s on 16 vCPUs (AMD EPYC).", "LDA forces on displaced atoms in VASP, 8 runs (25 atoms): 102 to 591 s each on 16 vCPUs (AMD EPYC, Intel Xeon).", "LDA permittivity and Born charges by perturbation theory in VASP (25 atoms): 381 s on 16 vCPUs (AMD EPYC).", "LDA relaxation under constant forces in VASP, 2 runs (25 atoms): 151 to 186 s each on 16 vCPUs (AMD EPYC).", "LDA levels on a fine mesh in VASP (25 atoms): 244 s on 16 vCPUs (AMD EPYC).", "HSE06 single point in VASP (25 atoms): 1,780 s on 32 vCPUs (AMD EPYC).", "dielectric-dependent hybrid single point in VASP (25 atoms): 702 s on 32 vCPUs (AMD EPYC)."]}